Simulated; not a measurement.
{"formula": "ScZr3Pd4", "space_group": "I4/mmm", "property": "orbital make-up of the electronic states", "method": {"name": "r²SCAN, with Löwdin's projections of the states", "program": "our DFT code", "known_error": "In our tests on 61 crystals, our DFT code and VASP agreed within 0.05 eV on a centre and 1 point on a share nine times in ten, but another choice of orbitals often changes a share by 10 to 60% of itself, and typically moves a centre by 0.1 eV, or by 0.3 for an early metal's d and 0.7 for a metal's p."}, "notes": ["Our DFT code projects the states on free atoms' orbitals, made orthogonal by Löwdin's method, and our own script averages over energy, so counts and shares are approximate.", "A shell's centre is the mean energy of the middle 80% of its filled states, over all its element's atoms, and its marks are the means around their 10% and 90% points. Its count includes its share of the bonds, so a formally empty shell has one too.", "Energies are from the Fermi level, and states are counted down to −12 eV, or −17 for Sc 3d and Zr 4d. A shell may have gaps between its marks, so its centre is a mean and needn't be a level. Weight in a distant band can pull a mark far out, and the centre too.", "Densities of states are of both spins, and are converged to about 5%, except beside narrow peaks and in dips. Those at the Fermi level are averaged over about 0.1 eV, so beside a steep edge they take in its tail.", "The rest of the states lies in shells that aren't named, such as most elements' outer s, or in no orbital, as between the atoms. Most metals' empty p shells aren't projected on, so their neighbours' counts and shares take in part of that weight.", "The d shell of Sc is wide enough to take in part of the neighbours' states, so its weight in the filled states and at the Fermi level can be too high."], "caution": "The crystal's structure or ground state is in some doubt; see the notes after the results.", "values": {"filled_shells": {"Sc 3d": {"electrons_per_atom": 1.7, "centre_eV": -2.63, "lower_mark_eV": -4.8, "upper_mark_eV": -0.3}, "Zr 4d": {"electrons_per_atom": 2.9, "centre_eV": -2.28, "lower_mark_eV": -4.7, "upper_mark_eV": -0.2}, "Pd 4d": {"electrons_per_atom": 9.2, "centre_eV": -3.78, "lower_mark_eV": -4.7, "upper_mark_eV": -2.4}}, "states_at_the_fermi_level_per_eV_per_atom": 0.82, "mean_states_per_eV_per_atom_in_ranges_from_the_fermi_level": {"−1.5 to 0 eV": 0.65, "−0.3 to 0 eV": 0.89, "0 to 0.3 eV": 0.81, "0 to 1.5 eV": 1.03}, "shares_at_the_fermi_level_percent": {"Zr 4d": 58, "Pd 4d": 15, "Sc 3d": 9, "the rest": 18}, "states_at_the_fermi_level_per_eV_per_atom_of_its_element": {"Sc 3d": 0.58, "Zr 4d": 1.25, "Pd 4d": 0.25}}, "structure": {"cell": {"a": 4.587, "c": 14.015}, "sites": [["Sc", "2a", 0, 0, 0], ["Zr", "2b", 0, 0, 0.5], ["Zr", "4e", 0, 0, 0.2474], ["Pd", "8g", 0, 0.5, 0.1156]], "relaxed_in": "r²SCAN", "starting_structure": "a calculated one from the Alexandria database"}, "ground_state": {"method": "r²SCAN", "program": "our DFT code", "energy_above_hull_meV_per_atom": 77, "magnetic_order": "antiferromagnetic", "kind_of_order_is_decided_in_this_method": false}, "notes_on_the_results": {"notes": ["Within 1.5 eV of the Fermi level the density of states, per eV and atom and averaged over about 0.1 eV, is highest (1.26) at +0.65 eV. Within 1.5 eV of the Fermi level it is lowest (0.41) at −1.10 eV.", "The remaining notes are on the crystal's structure and ground state.", "The magnetic order is undecided, since the lowest states are too close to rank with confidence. DFT often gives a metal weak moments that the real one lacks, so this one's may not be real."]}, "run_times": {"this_property": ["Our DFT code, r²SCAN single point with density of states (16 atoms, 192 k-points, 980-point k-mesh for the density of states, spin-polarised): 53 s on 16 vCPUs (AMD EPYC)."]}}